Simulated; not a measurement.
{"formula": "FeIn2SbO7", "space_group": "Imma", "property": "altermagnetism and spin splitting", "method": {"name": "r²SCAN+U (U = 2.5 eV on Fe)", "program": "dft", "known_error": "Its classing of a given order agreed with a second analysis for all 137 antiferromagnets in our tests, and r²SCAN overstated the largest splitting by 40% in the one metal that we set against photoemission (Yang et al., arXiv:2405.12575)."}, "notes": ["The remaining notes are on the crystal's structure and ground state.", "In our tests on oxides, the gap in r²SCAN with a U missed measured ones by 0.5 eV on average, and was about as often too wide as too narrow.", "r²SCAN+U can choose the wrong magnetic order, or give one to a crystal that really has none."], "values": {"is_altermagnet": true, "largest_spin_moment_within_a_sphere_μB": 4.02, "wave_type": "d", "mean_splitting_in_the_top_1_eV_of_filled_states_eV": 0.031, "mean_splitting_in_the_bottom_1_eV_of_empty_states_eV": 0.034, "largest_splitting_in_those_filled_states_eV": 0.263, "is_clearly_below_other_sorts_of_order": true, "best_other_order_less_best_altermagnet_meV_per_magnetic_atom": 3.0}, "structure": {"cell": {"a": 7.099, "b": 7.174, "c": 10.047}, "sites": [["Fe", "4c", 0.25, 0.25, 0.25], ["In", "4a", 0, 0, 0], ["In", "4d", 0.25, 0.25, 0.75], ["Sb", "4b", 0, 0, 0.5], ["O", "4e", 0, 0.25, 0.1502], ["O", "4e", 0, 0.25, 0.576], ["O", "4e", 0, 0.25, 0.8678], ["O", "16j", 0.2051, 0.0322, 0.372]], "relaxed_in": "r²SCAN+U (U = 2.5 eV on Fe)", "starting_structure": "a calculated one from the Alexandria database"}, "ground_state": {"method": "r²SCAN+U", "program": "dft", "energy_above_hull_meV_per_atom": 84, "magnetic_order": "antiferromagnetic"}, "notes_on_the_results": {"notes": ["In the calculated order, spins are opposed in all of the Fe–Fe pairs at 3.55 Å. The real crystal's pattern can be another.", "It is an altermagnet, of d-wave type. No translation or inversion takes one spin's atoms to the other's, but a twofold rotation does. So the two spins' bands are split, with a sign that changes across two surfaces through Γ. Of the orders that were searched, the best that isn't an altermagnet lies 3.1 meV per Fe higher. That compares the best order of each sort on the structure and k-points of the search's rougher runs, and so leaves out what each gains by relaxing. An order that alternates from cell to cell is no altermagnet. For each of the 4 distinct ways to double the cell, the one that is most like this order was also run, with no atom moved from this order's own relaxed structure. The lowest of those, which alternates across the (011) planes, lies 3 meV per Fe higher. The energy that is given for the best other order counts the lowest of the doubled cells too.", "The splittings leave out spin–orbit coupling, and are between each band and the same band of the other spin at its k-point. A mean splitting is over a mesh of 251 k-points that is skewed to keep off the planes where symmetry allows no splitting. The largest splitting found in the top 1 eV of the filled states is 0.26 eV, between −0.72 and −0.46 eV from the valence top, at a point near k = (0.39, 0.02, 0.47). Bands are paired in order of energy, which understates a splitting where they cross. Here k is in the reciprocal axes of the conventional cell."]}, "run_times": {"this_property": ["r²SCAN+U single point with band energies (22 atoms, 144 k-points, bands at 125 k-points, spin-polarised): 39 s on 16 vCPUs (AMD EPYC).", "r²SCAN+U single point, 5 runs (spin-polarised): from 12 s (22 atoms, 4×4×4 k-mesh) to 25 s (44 atoms, 32 k-points) on 16 vCPUs (AMD EPYC), summing to 98 s.", "Together these used 37 vCPU-minutes."]}}